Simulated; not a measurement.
{"formula": "NaCa2InF8", "space_group": "Pmmm", "property": "effective masses", "method": {"name": "r²SCAN without spin–orbit coupling or phonons, as the bare bands' conductivity masses, averaged over each edge's carriers at 300 K", "program": "The DFT code and BoltzTraP2 26.3.1", "known_error": "In our tests against HSE06 with spin–orbit coupling, r²SCAN's mean masses were 8% off for the electrons of 12 semiconductors and 13% off for the holes of nine, which were mostly too light."}, "notes": ["A carrier's mass is the harmonic mean over directions.", "The distance to the next band is the least at one k-point, among the states within 0.1 eV of the edge.", "Values are capped at 50 mₑ. A heavier mass is only rough, and the interpolation's noise can make it far too light.", "Coordinates of k are in the reciprocal axes of the conventional cell.", "The remaining notes are on the crystal's structure and ground state.", "The gap of a halide in r²SCAN is typically 25 to 35% too narrow, by our tests."], "structure": {"cell": {"a": 3.839, "b": 5.358, "c": 7.571}, "sites": [["Na", "1a", 0, 0, 0], ["Ca", "2t", 0.5, 0.5, 0.2387], ["In", "1c", 0, 0, 0.5], ["F", "2o", 0.5, 0.2556, 0], ["F", "2p", 0.5, 0.231, 0.5], ["F", "4u", 0, 0.2468, 0.2786]], "relaxed_in": "r²SCAN", "starting_structure": "a calculated one from the Alexandria database"}, "values": {"electron_mass_mₑ": 0.77, "electron_masses_by_direction_mₑ": {"along a": 0.65, "along b": 0.69, "along c": 1.1}, "electron_density_of_states_mass_mₑ": 0.76, "effective_density_of_conduction_states_at_300_K_per_cm3": 1.7e+19, "conduction_bottom_at": "Γ", "distance_to_the_next_conduction_band_eV": 3.42, "hole_mass_mₑ": 2.9, "hole_masses_by_direction_mₑ": {"along b": 0.97, "along c": "over 50", "along a": "over 50"}, "hole_density_of_states_mass_mₑ": 14, "effective_density_of_valence_states_at_300_K_per_cm3": 1.3e+21, "valence_top_at": "zone-boundary point k = (0, 0, 0.5)", "distance_to_the_next_valence_band_eV": 0.48}, "ground_state": {"method": "r²SCAN", "program": "dft", "energy_above_hull_meV_per_atom": 30, "magnetic_order": "none"}, "notes_on_the_results": {"notes": ["The valence band comes within 0.02 eV of its top at Γ too.", "Holes, whose edge lies at the zone-boundary point k = (0, 0, 0.5): 0.97 mₑ along b, 870 along c and 8500 along a, with a harmonic mean of 2.89. Their band comes within 0.02 eV of that edge at Γ, where the gap counts as direct. Their density-of-states mass, with all bands and valleys, is 13.7 mₑ. At the edge's own wavevector, the next band lies 0.65 eV lower. Among the states within 0.1 eV of the edge, that vertical distance falls to about 0.48 eV."]}, "run_times": {"this_property": ["r²SCAN single point with band energies (12 atoms, 60 k-points, bands at 69 k-points): 13 s on 4 vCPUs (Intel Xeon).", "r²SCAN single point with band energies, 4 runs (12 atoms, 60 k-points): from 7 s (bands at 320 k-points) to 13 s (bands at 254 k-points) on 16 vCPUs (Intel Xeon), summing to 44 s.", "BoltzTraP2, band interpolation and Boltzmann transport (12 atoms, 2 bands, 531 irreducible k-points): 6 s on 4 vCPUs (Intel Xeon).", "Together these used 13 vCPU-minutes."]}}